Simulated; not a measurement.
{"formula": "BaCaMnS3", "space_group": "Cmcm", "property": "band gap and magnetic moments under pressure", "method": {"name": "r²SCAN+rVV10, from cells of slightly less and more volume with the shape and atoms relaxed, at 0 K", "program": "dft", "known_error": "In our tests of r²SCAN on nine mostly stiff crystals without moments, the gap's dE/d ln V was on average 1.0 eV from the measured one and its dE/dP 7 meV per GPa, though a soft crystal's error per GPa can be many times that, and those tests say nothing of a magnet's slopes."}, "notes": ["The remaining notes are on the crystal's structure and ground state.", "Without a U, the gap in r²SCAN+rVV10 of a compound with moments on an open d shell can be several times too narrow.", "r²SCAN+rVV10 can choose the wrong magnetic order, or give one to a crystal that really has none."], "caution": "Some of these results are doubtful; see the notes after them.", "structure": {"cell": {"a": 4.116, "b": 13.625, "c": 10.521}, "sites": [["Ba", "4c", 0, 0.2537, 0.25], ["Ca", "4a", 0, 0, 0], ["Mn", "4c", 0, 0.5309, 0.25], ["S", "4c", 0, 0.9342, 0.25], ["S", "8f", 0, 0.3661, 0.5704]], "relaxed_in": "r²SCAN+rVV10", "starting_structure": "a calculated one from the Open Quantum Materials Database"}, "values": {"gap_slope_with_pressure_meV_per_GPa": -35.3, "gap_slope_with_log_volume_eV": 1.51, "least_direct_gap_slope_with_log_volume_eV": 1.51, "log_moment_slope_with_log_volume": 0.08, "hydrostatic_bulk_modulus_GPa": 42.8}, "ground_state": {"method": "r²SCAN+rVV10", "program": "dft", "energy_above_hull_meV_per_atom": 40, "band_gap_eV": 1.86, "magnetic_order": "antiferromagnetic"}, "notes_on_the_results": {"notes": ["With 2% less and more volume (steps of 0.02 in ln V), and the shape and atoms relaxed, in the same magnetic order, the pressure changes by +0.90 and −0.81 GPa, which is a bulk modulus of 42.8 GPa. Each 1% of volume changes a by 0.22%, b by 0.35% and c by 0.43%.", "The r²SCAN+rVV10 gap changes by −32 meV when squeezed and by +29 meV when stretched, so dE/d ln V is 1.51 eV and dE/dP is −35.3 meV per GPa.", "The gap stays direct, so the least direct gap has nearly the same slope.", "The integral of the spin density's size, which is 0.81 μB per atom, changes by −0.16% when squeezed and by +0.15% when stretched, so d ln m/d ln V is 0.08.", "In this method a strain lowers the structure's energy, so it is mechanically unstable, and these results are for it with its symmetry kept."]}, "run_times": {"this_property": ["r²SCAN+rVV10 relaxation in a fixed cell, 9 runs (24 atoms, 72 k-points, spin-polarised): from 30 s (2 steps) to 51 s (4 steps) on 16 vCPUs (AMD EPYC), summing to 6.0 min.", "r²SCAN+rVV10 single point with band energies, 3 runs (24 atoms, 72 k-points, spin-polarised): from 28 s (bands at 18 k-points) to 40 s (bands at 30 k-points) on 16 vCPUs (AMD EPYC), summing to 1.7 min.", "Together these used 2.1 vCPU-hours."]}}